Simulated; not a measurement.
{"guest": "As", "face": "Ti₅Si₃(0001)", "about": "As in place of Ti, from the face inwards. That bears on whether it gathers at the face of a growing film of Ti5Si3, or is buried in it. The face was cut from the crystal with a = 7.44, c = 5.10 Å, with Si and Ti outermost. In r²SCAN+rVV10 a thinner clean slab has a lower magnetic state, which isn't used.", "method": "Plane-wave PAW DFT in VASP 6.6.1, with its usual datasets at 450 eV. rev-vdW-DF2 made the structures, from the proposals of the learned potential PET-MAD. RPBE, BEEF-vdW and r²SCAN+rVV10 are single points on those, with all lengths scaled to each one's own lattice. The face is an ideal one, in a small cell with no other defect, and energies are electronic unless they say otherwise. The slab is Ti28Si18, 12.8 Å thick with its lowest 16 atoms held, in a cell of 0.48 nm² by 26.3 Å. Its k-mesh is 3×3 for structures and 5×5 for energies, which are extrapolated from a Gaussian smearing of 0.2 eV, and have a dipole correction. The slab's runs have no spin, and each state was tested for a magnet from one start in rev-vdW-DF2. Against rev-vdW-DF2's, lengths are +1.1% in RPBE, +0.2% in BEEF-vdW, +0.0% in r²SCAN+rVV10. The guest is counted from AsH3 less 3/2 H2, in the gas, and the atom that it replaces from solid Ti, which needn't be in equilibrium with this compound.", "search": "One Ti atom was replaced in each of 4 of its planes, which belong to 2 unlike sublattices. Energies are compared within each. At each site, PET-MAD relaxed 32 starts up to 1.5 Å off the site, and DFT the lowest one or two that stayed within 2.4 Å of it and left the other atoms on theirs. Any structure in which whole planes of the film had slid was set aside, even if lower, since these values are for the unfaulted film. The guest may be lower between the atoms, on top of the face, or where a neighbour has filled the site, none of which is sought here, and nor is any barrier.", "known_errors": ["Our check against measurements, mostly quoted ones, had only lone atoms in pure metals, with no halogen and only two on a lattice site. It added the interstitials' zero-point energies. For the deepest H's energy against the enthalpy of solution in the bulk, in 14 cases (H), rev-vdW-DF2 was off by a mean 0.11 eV (24% of their mean size), and by 21% in the changes between them, which met our mark. The first figure is 42% in RPBE, 52% in BEEF-vdW and 23% in r²SCAN+rVV10. For the face's state against the deepest, beside the enthalpy of segregation, in 15 cases (C, S, Si and H), rev-vdW-DF2 was off by a mean 0.29 eV (23% of their mean size), and by 56% in the changes between them, which missed our mark. The first figure is 25% in RPBE, 25% in BEEF-vdW and 30% in r²SCAN+rVV10. Those on a lattice site were off by 0.70 eV (50%) and 0.75 eV (79%), against measurements that we had marked beforehand as weak.", "In random samples, the differences between a case's states and tops moved by a mean 0.01 eV (1% of their mean size) and at most 0.10 eV, in 174 cases, with two more k-points each way in rev-vdW-DF2. Lone atoms' formation energies then moved by a mean 0.01 eV (1% of their mean size) and at most 0.14 eV, in 171 cases. The Bader charges' grid wasn't tested.", "Our DFT code, a second code with its own datasets, differed on the energies between states and tops by a mean 0.02 eV (1% of their mean size) and at most 0.14 eV, in 122 cases, and in r²SCAN+rVV10 by a mean 0.02 eV (1% of their mean size) and at most 0.15 eV, in 122 cases. It didn't repeat the formation energies.", "On lattice sites, a larger slab moved those differences in rev-vdW-DF2 by a mean 0.11 eV (13% of their mean size) and at most 0.53 eV, in 18 cases, and the formation energies by a mean 0.09 eV (5% of their mean size) and at most 0.59 eV, in 20 cases.", "Between the atoms, a larger slab moved those differences in rev-vdW-DF2 by a mean 0.08 eV (4% of their mean size) and at most 0.37 eV, in 9 cases, and the formation energies by a mean 0.05 eV (4% of their mean size) and at most 0.20 eV, in 9 cases.", "With three times the starts, on the same potential, 1 of 119 states and 1 of 15 tops were new or over 0.05 eV lower."], "sites": [{"site_under_the_outermost_atoms_Å": 0.2, "sublattice": "A", "the_guest_lies": "in the site", "formation_energy_eV": {"rev-vdW-DF2": -0.83, "RPBE": -0.23, "BEEF-vdW": -0.6, "r²SCAN+rVV10": -0.54, "range": "0.60 eV, 109% of their mean size", "signs": "agree"}, "energy_over_that_at_5.1_Å_eV": {"rev-vdW-DF2": -1.73, "RPBE": -1.72, "BEEF-vdW": -1.87, "r²SCAN+rVV10": -1.83, "range": "0.15 eV, 8% of their mean size", "signs": "agree"}, "in_rev-vdW-DF2": {"move_off_the_site_Å": 0.35, "height_over_the_clean_face's_outermost_atoms_Å": -0.4, "nearest_neighbours_Å": {"Ti": [2.71, 2.71, 2.87, 2.87, 2.87, 2.88], "Si": [2.77, 2.85, 2.86]}, "bader_charge_e": -0.91, "largest_move_of_a_film_atom_Å": 0.45, "it_and_its_neighbours_Å": "As 0.00 0.00 -0.40; Ti -2.21 1.55 -0.19; Ti -2.21 -1.56 -0.19; Si 1.34 0.00 -2.82; Si -0.03 2.85 -0.19; Si -0.03 -2.85 -0.20; Ti -0.70 1.61 -2.67; Ti 2.12 1.81 -1.08; Ti -0.70 -1.62 -2.67; Ti 2.12 -1.82 -1.08"}}, {"site_under_the_outermost_atoms_Å": 1.1, "sublattice": "B", "the_guest_lies": "beside or over the vacancy, rather than in it", "formation_energy_eV": {"rev-vdW-DF2": 0.75, "RPBE": 1.18, "BEEF-vdW": 0.92, "r²SCAN+rVV10": 1.06, "range": "0.43 eV, 44% of their mean size", "signs": "agree"}, "energy_over_that_at_3.8_Å_eV": {"rev-vdW-DF2": -0.69, "RPBE": -0.8, "BEEF-vdW": -0.76, "r²SCAN+rVV10": -0.89, "range": "0.20 eV, 25% of their mean size", "signs": "agree"}, "in_rev-vdW-DF2": {"move_off_the_site_Å": 2.05, "height_over_the_clean_face's_outermost_atoms_Å": 0.92, "nearest_neighbours_Å": {"Si": [2.5, 2.5, 2.5]}, "bader_charge_e": -0.6, "largest_move_of_a_film_atom_Å": 0.18, "it_and_its_neighbours_Å": "As 0.00 0.00 0.92; Si 0.79 2.11 -0.17; Si 1.43 -1.74 -0.17; Si -2.22 -0.37 -0.17"}}, {"site_under_the_outermost_atoms_Å": 3.8, "sublattice": "B", "the_guest_lies": "in the site", "formation_energy_eV": {"rev-vdW-DF2": 1.44, "RPBE": 1.97, "BEEF-vdW": 1.68, "r²SCAN+rVV10": 1.96, "range": "0.53 eV, 30% of their mean size", "signs": "agree"}, "in_rev-vdW-DF2": {"move_off_the_site_Å": 0.05, "height_over_the_clean_face's_outermost_atoms_Å": -3.81, "nearest_neighbours_Å": {"Ti": [2.47, 2.53], "Si": [2.67, 2.67, 2.69, 2.73, 2.75, 2.76]}, "bader_charge_e": -0.63, "largest_move_of_a_film_atom_Å": 0.14, "it_and_its_neighbours_Å": "As 0.00 0.00 -3.81; Ti 0.00 0.02 -6.27; Ti 0.00 0.03 -1.27; Si -1.56 -1.77 -2.56; Si 2.33 -0.43 -2.57; Si -0.78 2.26 -2.58; Si 1.51 -1.80 -5.20; Si -2.34 -0.37 -5.19; Si 0.82 2.24 -5.18"}}, {"site_under_the_outermost_atoms_Å": 5.1, "sublattice": "A", "the_guest_lies": "beside or over the vacancy, rather than in it", "formation_energy_eV": {"rev-vdW-DF2": 0.9, "RPBE": 1.49, "BEEF-vdW": 1.27, "r²SCAN+rVV10": 1.29, "range": "0.59 eV, 48% of their mean size", "signs": "agree"}, "in_rev-vdW-DF2": {"move_off_the_site_Å": 1.7, "height_over_the_clean_face's_outermost_atoms_Å": -4.1, "nearest_neighbours_Å": {"Ti": [2.46, 2.46, 2.48, 2.48, 2.67], "Si": [2.83, 2.83]}, "bader_charge_e": -1.11, "largest_move_of_a_film_atom_Å": 0.36, "it_and_its_neighbours_Å": "As 0.00 0.00 -4.10; Ti -1.45 -1.67 -5.18; Ti -1.45 1.67 -5.18; Ti 0.60 1.64 -2.34; Ti 0.60 -1.64 -2.33; Ti -2.21 0.00 -2.59; Si 1.04 -2.45 -5.06; Si 1.04 2.45 -5.06"}}], "doubts": ["Some of these results are doubtful; see the notes after them."], "notes_on_the_results": {"doubts": ["The state at 0.2 Å has a whole plane of the film shifted sideways by 0.3 Å, so its energy may depend on the slab's size."]}, "run_times": ["rev-vdW-DF2 single points on a crystal at several volumes in VASP, 2 runs (2 to 16 atoms): 539 to 1,258 s each on 16 vCPUs (AMD EPYC, Intel Xeon).", "RPBE single points on a crystal at several volumes in VASP, 2 runs (2 to 16 atoms): 63 to 595 s each on 16 vCPUs (AMD EPYC).", "BEEF-vdW single points on a crystal at several volumes in VASP, 2 runs (2 to 16 atoms): 542 to 1,285 s each on 16 vCPUs (AMD EPYC, Intel Xeon).", "r²SCAN+rVV10 single points on a crystal at several volumes in VASP, 2 runs (2 to 16 atoms): 160 to 1,272 s each on 16 vCPUs (AMD EPYC, Intel Xeon).", "a search with the learned potential PET-MAD, 5 runs (46 atoms): 36 to 67 s each on 16 vCPUs (AMD EPYC).", "rev-vdW-DF2 relaxation of a slab in VASP, with the learned potential PET-MAD choosing the steps, 8 runs (46 atoms): 764 to 1,184 s each on 16 vCPUs (AMD EPYC, Intel Xeon).", "rev-vdW-DF2 single point on a slab in VASP, with Bader's charges by critic2, 6 runs (46 atoms): 709 to 1,152 s each on 16 vCPUs (AMD EPYC, Intel Xeon).", "RPBE, BEEF-vdW and r²SCAN+rVV10 single points on a slab in VASP, 5 runs (46 atoms): 2,492 to 4,709 s each on 16 vCPUs (AMD EPYC).", "rev-vdW-DF2 test for spin in VASP, 5 runs (46 atoms): 1,176 to 7,539 s each on 16 vCPUs (AMD EPYC, Intel Xeon).", "rev-vdW-DF2 relaxation of a molecule, and its single points in four functionals, in VASP, 2 runs (2 to 4 atoms): 132 to 254 s each on 16 vCPUs (AMD EPYC)."]}